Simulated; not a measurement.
{"formula": "Sr2Au5Sb3", "space_group": "Ibam", "property": "Mössbauer parameters", "of": {"nucleus": "121Sb"}, "method": {"name": "r²SCAN+rVV10", "program": "dft", "known_error": "In our tests its isomer shifts missed 16 measured ones by 0.5 mm/s on average, and its quadrupole couplings missed 83 measured ones of various elements, three of them Sb's, by 10% in the median."}, "notes": ["The parameters are for atoms at rest. Velocities are for the γ ray of 37.13 keV. The coupling is eQVzz, for the ground level's tabulated quadrupole moment Q of −543 mb (Stone, IAEA, INDC(NDS)-0833, 2021). A site's number counts its element's sites in the structure's order.", "The isomer shift is against InSb, from the density at the nucleus by a straight line that is fitted to the measured shifts of 16 sites. In our tests that line put InSb itself at +0.47 mm/s, and not at zero. How well it ranks similar crystals hasn't been tested.", "Spin–orbit coupling is left out, which can move the gradients at and beside Au and Sb. In our tests it moved some heavy elements' by next to nothing, and Bi's in Bi₂Se₃ by over half."], "caution": "Some of these results are doubtful; see the notes after them.", "values": {"sites": {"Sb1": {"isomer_shift_mm_per_s": -1.23, "quadrupole_coupling_mm_per_s": 7.88, "Vzz_1e21_V_per_m2": -18.0, "asymmetry": 0.24, "Vzz_axis": "along a"}, "Sb2": {"isomer_shift_mm_per_s": 0.83, "quadrupole_coupling_mm_per_s": 2.73, "Vzz_1e21_V_per_m2": -6.24, "asymmetry": 0.51, "Vzz_axis": "along c"}}, "mean_isomer_shift_mm_per_s": 0.14}, "structure": {"cell": {"a": 11.511, "b": 12.907, "c": 6.547}, "sites": [["Sr", "8j", 0.2355, 0.1286, 0], ["Au", "4a", 0, 0, 0.25], ["Au", "8g", 0, 0.2675, 0.25], ["Au", "8j", 0.1503, 0.3848, 0], ["Sb", "4b", 0.5, 0, 0.25], ["Sb", "8j", 0.1229, 0.8659, 0]], "relaxed_in": "r²SCAN+rVV10", "starting_structure": "a calculated one from the Alexandria database"}, "ground_state": {"method": "r²SCAN+rVV10", "program": "dft", "energy_above_hull_meV_per_atom": 62, "magnetic_order": "none"}, "notes_on_the_results": {"notes": ["At Sb2, a coarser mesh of k-points changes the quadrupole coupling by 0.14 mm/s.", "By Löwdin's projections, Sb1's valence shell holds 1.73 s and 3.57 p electrons, of which the p orbital along the axis of Vzz holds 1.33 electrons, and the two across it 1.12 each on average; Sb2's valence shell holds 1.61 s and 3.77 p electrons, of which the p orbital along the axis of Vzz holds 1.30 electrons, and the two across it 1.23 each on average. These counts move charge from anions to cations, so they compare only between sites with like neighbours, and to about 0.03 electron. In our tests such counts followed large changes of a gradient, but not always those of about 10%. In a few test crystals an s electron was worth about −19 mm/s of shift, and a p electron +1."]}, "run_times": {"this_property": ["r²SCAN+rVV10 single point with electric field gradients, 2 runs (20 atoms): 39 s (256 k-points) and 62 s (432 k-points) on 16 vCPUs (Intel Xeon).", "r²SCAN+rVV10 single point (20 atoms, 256 k-points): 62 s on 16 vCPUs (Intel Xeon).", "Together these used 43 vCPU-minutes."]}}